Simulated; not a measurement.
{"formula": "C9H7ClN2S2", "space_group": "P2_1", "property": "Bader charges", "method": {"name": "r²SCAN+rVV10, with Bader's analysis of the density", "program": "our DFT code", "known_error": "In our tests on over 100 crystals, our DFT code's and VASP's mean charges of an element differed by 0.01 e in the median, and by about 0.3 e at most, in perchlorates, where our DFT code's match a calculation with all the electrons."}, "notes": ["Sites are numbered by element in the order of the structure's list, and are given only where an element's atoms differ by 0.05 e or more.", "A Bader charge is not an oxidation state: in a salt it's usually smaller, and in an alloy it also counts how the atoms share the space.", "Our own script averages the atoms' charges, and gives any maximum of the density on a bond between two like atoms of a non-metal or metalloid to those atoms."], "caution": "The crystal's structure or ground state is in some doubt; see the notes after the results.", "structure": {"cell": {"a": 3.802, "b": 22.771, "c": 5.917, "beta": 102.98}, "sites": [["C", "2a", 0.0102, 0, 0.2033], ["C", "2a", 0.2625, 0.0865, 0.1967], ["C", "2a", 0.2683, 0.4357, 0.0753], ["C", "2a", 0.291, 0.0842, 0.4321], ["C", "2a", 0.2653, 0.8092, 0.5946], ["C", "2a", 0.2855, 0.7837, 0.8073], ["C", "2a", 0.4407, 0.3818, 0.1556], ["C", "2a", 0.4562, 0.1277, 0.6121], ["C", "2a", 0.4225, 0.8654, 0.6166], ["H", "2a", 0.139, 0.7883, 0.4326], ["H", "2a", 0.2398, 0.4674, 0.2086], ["H", "2a", 0.255, 0.1477, 0.6945], ["H", "2a", 0.3674, 0.1225, 0.1119], ["H", "2a", 0.3392, 0.6071, 0.2509], ["H", "2a", 0.4379, 0.8936, 0.4716], ["H", "2a", 0.4173, 0.6627, 0.4678], ["N", "2a", 0.1047, 0.0401, 0.0684], ["N", "2a", 0.1547, 0.447, 0.8568], ["S", "2a", 0.1144, 0.0184, 0.4959], ["S", "2a", 0.5052, 0.3271, 0.9649], ["Cl", "2a", 0.1271, 0.7158, 0.8563]], "relaxed_in": "r²SCAN+rVV10", "starting_structure": "a measured one from the Crystallography Open Database"}, "values": {"mean_charges_e": {"C": 0.19, "H": 0.07, "N": -1.29, "S": 0.29, "Cl": -0.2}, "charges_of_unlike_sites_e": {"C1": 0.99, "C2": 0.51, "C3": 0.72, "C4": -0.23, "C5": 0.05, "C6": -0.14, "C7": -0.21, "C8": 0.01, "C9": 0.01, "H1": 0.09, "H2": 0.1, "H3": 0.03, "H4": 0.07, "H5": 0.06, "H6": 0.12, "H7": 0.03, "S1": 0.26, "S2": 0.32}, "mean_basin_volumes_Å3": {"C": 9.8, "H": 6.6, "N": 16.4, "S": 23.8, "Cl": 30.0}}, "ground_state": {"method": "r²SCAN+rVV10", "program": "our DFT code", "energy_above_hull_meV_per_atom": 323, "magnetic_order": "none"}, "notes_on_the_results": {"notes": ["The remaining notes are on the crystal's structure and ground state.", "Its volume ends 7% smaller than in the measured structure from which it began. The calculation leaves out thermal and zero-point expansion.", "In our tests on crystals of molecules, so narrow a gap in r²SCAN+rVV10 was typically 25 to 40% narrower than HSE06's, which may itself be too narrow."]}, "run_times": {"this_property": ["Our DFT code, r²SCAN+rVV10 single point with Bader charges (42 atoms, 80 k-points): 33 s on 16 vCPUs (AMD EPYC)."]}}